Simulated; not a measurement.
{"formula": "CaAc2CoO6", "space_group": "P2_1/c", "property": "magnetic ground state among collinear orders", "method": {"name": "r²SCAN+U (U = 2.3 eV on Co)", "program": "dft", "known_error": "On oxides and halides with a U in our tests, it told rightly whether a magnet has a net moment or is an antiferromagnet in 158 of 184, missed measured ordered moments by 0.3 μB on average, and gave an order to 10 of 11 that really have none."}, "notes": ["The moments are spins alone, and a site's is that within a sphere whose radius is about 0.4 of its atom's shortest bond.", "The values with spin–orbit coupling rest on a further run, with no atom moved and the spins started along c. All the others leave it out.", "In our tests on oxides, the gap in r²SCAN with a U missed measured ones by 0.5 eV on average, and was about as often too wide as too narrow."], "caution": "Some of these results are doubtful; see the notes after them.", "structure": {"cell": {"a": 5.777, "b": 5.703, "c": 9.876, "beta": 125}, "sites": [["Ca", "2a", 0, 0, 0], ["Co", "2d", 0.5, 0, 0.5], ["Ac", "4e", 0.2569, 0.02, 0.7518], ["O", "4e", 0.204, 0.0086, 0.272], ["O", "4e", 0.2887, 0.7093, 0.0365], ["O", "4e", 0.3321, 0.2459, 0.037]], "relaxed_in": "r²SCAN+U (U = 2.3 eV on Co)", "starting_structure": "a calculated one from the Alexandria database"}, "values": {"magnetic_order": "antiferromagnetic", "kind_of_order_is_decided_in_this_method": false, "net_moment_μB_per_formula_unit": 0.0, "site_moments_μB": {"Co": [1.01, -1.01]}, "with_spin_orbit": {"sizes_of_spin_moments_μB": {"Co": 1.01}}, "without_it_on_the_same_k_points": {"sizes_of_spin_moments_μB": {"Co": 1.01}}, "list_of_orders": [{"order": "the ground state's order (spins opposed in none of the Co–Co pairs at 5.70 Å, all at 5.76 Å and all at 5.78 Å)", "energy_meV_per_magnetic_atom": -0.3}, {"order": "spins opposed in 2/3 of the Co–Co pairs at 5.70 Å, half at 5.76 Å and none at 5.78 Å", "energy_meV_per_magnetic_atom": -0.2}, {"order": "spins opposed in 1/3 of the Co–Co pairs at 5.70 Å, half at 5.76 Å and all at 5.78 Å", "energy_meV_per_magnetic_atom": -0.2}, {"order": "spins opposed in 2/3 of the Co–Co pairs at 5.70 Å, half at 5.76 Å and all at 5.78 Å", "energy_meV_per_magnetic_atom": 0.0}, {"order": "parallel spins", "energy_meV_per_magnetic_atom": 0}]}, "ground_state": {"method": "r²SCAN+U", "program": "dft", "energy_above_hull_meV_per_atom": 18}, "notes_on_the_results": {"notes": ["By their coarse meshes of k-points, the list's energies can be several meV off.", "The lowest orders that were compared lie within 1 meV per magnetic atom of each other, so in this method the crystal would order only below about 10 K, if at all, unless other pairs of spins couple more strongly.", "The magnetic order is undecided, since the lowest states are too close to rank with confidence. One of them has a net moment of 1.0 μB per formula unit, and the values are for another. Spins are parallel out to 5.70 Å, and opposed in all of the Co–Co pairs at 5.76 Å and in all at 5.78 Å. The spins form alternating (100) layers, 4.7 Å apart.", "This is the lowest state found from 14 collinear starts. The list's distances and energies, per Co, are from rougher runs with fewer k-points, on the structure relaxed from parallel spins. With the full k-points, and relaxed only where that promised a gain, this state lies 0.3 meV per Co below parallel spins. Relaxing this order promised next to no gain, so its structure is the one to which the parallel start relaxed. In the rougher runs, an opposed order at −0.2 meV per Co has a gap in r²SCAN+U that is 0.10 eV wider than parallel spins'. The list leaves out further states, from 0.0 up.", "The electrons with a U may settle in several states, and this is the lowest that a search found in this cell. A run that starts from free atoms' orbitals, with high parallel spins, ends instead in another insulating state with moments of 3.3 μB. That lies 128 meV per atom above the lowest state that a search of the orbitals finds, with both on a starting guess that a learned potential had relaxed and DFT hadn't."]}}